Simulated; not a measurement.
{"formula": "BaBPO5", "space_group": "P3_121", "property": "electronic permittivity and Born charges", "method": {"name": "HSE06 perturbation theory, with the ions held, on the structure from r²SCAN", "program": "dft", "known_error": "In our tests of HSE06 on 19 crystals without moments, the electronic permittivity was typically 2% from the measured one, and at worst 35% too low."}, "notes": ["The indices and the reflectance, at normal incidence, hold well below the gap and above the vibrations, and the polarisability is by Clausius and Mossotti's relation. A single permittivity is a mean over directions, and the single index and the reflectance follow from the mean electronic permittivity. The principal indices are listed lowest first, and the birefringence is their spread.", "Tensors have x along a and y in the plane of a and b, and a Born tensor is that of the atom at its site's listed position, with a row for each direction of the field. An element's sites are numbered in the structure's order.", "The structure's stability wasn't tested in HSE06.", "The remaining notes are on the crystal's structure and ground state.", "The gap in r²SCAN is typically 20 to 30% too narrow, by our tests."], "values": {"electronic_permittivity": 2.69, "refractive_index": 1.64, "principal_refractive_indices": [1.631, 1.631, 1.661], "birefringence": 0.031, "reflectance_below_the_gap": 0.059, "electronic_polarisability_Å3_per_formula_unit": 8.86, "electronic_permittivity_tensor": [[2.66, 0, 0], [0, 2.66, 0], [0, 0, 2.76]], "born_charges_e": [{"site": "Ba", "mean": 2.75, "tensor": [[2.63, 0, 0], [0, 2.82, 0.13], [0, 0.26, 2.79]]}, {"site": "B", "mean": 2.54, "tensor": [[2.27, 0, 0], [0, 2.57, -0.35], [0, -0.28, 2.8]]}, {"site": "P", "mean": 3.48, "tensor": [[3.67, 0, 0], [0, 3.08, -0.19], [0, -0.09, 3.69]]}, {"site": "O1", "mean": -1.79, "tensor": [[-1.35, 0, 0], [0, -1.57, -0.5], [0, -0.5, -2.44]]}, {"site": "O2", "mean": -1.81, "tensor": [[-1.89, 0.58, 0.51], [0.5, -1.91, -0.3], [0.55, -0.35, -1.63]]}, {"site": "O3", "mean": -1.68, "tensor": [[-1.12, -0.17, -0.14], [-0.25, -2.14, -0.46], [-0.13, -0.42, -1.79]]}]}, "structure": {"cell": {"a": 7.136, "c": 6.996}, "sites": [["Ba", "3a", 0.3939, 0, "1/3"], ["B", "3a", 0.9068, 0, "1/3"], ["P", "3b", 0.389, 0, "5/6"], ["O", "3b", 0.9596, 0, "5/6"], ["O", "6c", 0.1391, 0.3216, 0.0368], ["O", "6c", 0.1432, 0.5702, 0.2994]], "relaxed_in": "r²SCAN", "starting_structure": "a calculated one from the Materials Project"}, "ground_state": {"method": "r²SCAN", "program": "dft", "energy_above_hull_meV_per_atom": 0, "magnetic_order": "none"}, "run_times": {"this_property": ["HSE06 single point (24 atoms, 9 k-points): 15 s on 16 vCPUs (AMD EPYC).", "HSE06 DFPT permittivity and Born charges with their ground state (24 atoms, 9 k-points): 3.6 min on 16 vCPUs (AMD EPYC).", "Together these used 61 vCPU-minutes."]}}